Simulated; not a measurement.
{"formula": "Ba2NiFe10Sn2O22", "space_group": "P-3m1", "property": "band gap", "method": {"name": "HSE06, without phonons or spin–orbit coupling, but for the values that name the coupling", "program": "dft", "known_error": "In our tests on 44 magnetic insulators of 3d metals, HSE06 missed the measured gap, mostly an edge of absorption, by 0.7 eV on average, and was usually too wide."}, "notes": ["Excitations within a partly filled d shell can absorb light far below this gap.", "That is with the moments along c, and is only an estimate, since a magnet's band edges may be other states in the two methods.", "The remaining notes are on the crystal's structure and ground state.", "r²SCAN+U can choose the wrong magnetic order, or give one to a crystal that really has none."], "caution": "The crystal's structure or ground state is in some doubt; see the notes after the results.", "values": {"band_gap_eV": 2.73, "gap_type": "direct", "valence_top_at": "A", "conduction_bottom_at": "A", "least_direct_gap_eV": 2.73, "band_gap_with_spin_orbit_eV": 2.72, "sizes_of_the_largest_moments_within_atomic_spheres_μB": {"Fe": 4.0, "Ni": 1.66, "O": 0.24}}, "structure": {"cell": {"a": 5.937, "c": 14.319}, "sites": [["Ba", "2d", "1/3", "2/3", 0.425], ["Ni", "1a", 0, 0, 0], ["Fe", "2c", 0, 0, 0.3751], ["Fe", "2d", "1/3", "2/3", 0.9534], ["Fe", "6i", 0.169, 0.831, 0.1704], ["Sn", "2d", "1/3", "2/3", 0.6802], ["O", "2c", 0, 0, 0.2408], ["O", "2d", "1/3", "2/3", 0.0879], ["O", "6i", 0.1584, 0.8416, 0.913], ["O", "6i", 0.1748, 0.8252, 0.5915], ["O", "6i", 0.4944, 0.5056, 0.2438]], "relaxed_in": "r²SCAN+U (U = 2.4 eV on Ni and 2.5 eV on Fe)", "starting_structure": "a calculated one from the Open Quantum Materials Database"}, "ground_state": {"method": "r²SCAN+U", "program": "dft", "energy_above_hull_meV_per_atom": 0, "band_gap_eV": 1.8, "band_gap_with_spin_orbit_eV": 1.79, "magnetic_order": "ferrimagnetic", "kind_of_order_is_decided_in_this_method": false}, "notes_on_the_results": {"notes": ["Both edges belong to the minority spin.", "The valence bands are as high at Γ, to within 0.01 eV.", "The gap with spin–orbit coupling is HSE06's, less the 0.01 eV that the coupling takes from the gap in r²SCAN+U on this structure.", "The remaining notes are on the crystal's structure and ground state.", "The magnetic order is undecided, since the lowest states are too close to rank with confidence."]}, "run_times": {"this_property": ["HSE06 single point with band energies (37 atoms, 36 k-points, bands at 3 k-points, spin-polarised): 1.9 min on 32 vCPUs (AMD EPYC)."]}}